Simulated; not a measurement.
{"formula": "Sc2GaGe", "space_group": "P2_1/m", "property": "electric field gradients and quadrupole couplings", "method": {"name": "r²SCAN", "program": "dft", "known_error": "In our tests on 74 crystals, 83 quadrupole couplings of various elements lay typically 10% from the measured ones, and within 25% four times in five, though small ones can be far off."}, "notes": ["The gradients are for atoms at rest. Vzz is the tensor's principal value of largest size. A coupling is the size of eQVzz/h, for the isotope's tabulated quadrupole moment Q (Stone, IAEA, INDC(NDS)-0833, 2021). A site's number counts its element's sites in the structure's order."], "caution": "Some of these results are doubtful; see the notes after them.", "values": {"sites": {"Sc1": {"Vzz_1e21_V_per_m2": 0.81, "asymmetry": 0.14, "isotope": "45Sc", "quadrupole_coupling_size_MHz": 4.33, "highest_NQR_line_MHz": 0.926}, "Sc2": {"Vzz_1e21_V_per_m2": 0.67, "asymmetry": 0.44, "isotope": "45Sc", "quadrupole_coupling_size_MHz": 3.57, "highest_NQR_line_MHz": 0.75}, "Ga": {"Vzz_1e21_V_per_m2": -5.88, "asymmetry": 0.71, "Vzz_axis": "at 89° to its shortest bond (to Ge)", "isotope": "69Ga", "quadrupole_coupling_size_MHz": 24.3, "highest_NQR_line_MHz": 13.1}, "Ge": {"Vzz_1e21_V_per_m2": -4.11, "asymmetry": 0.14, "isotope": "73Ge", "quadrupole_coupling_size_MHz": 19.5, "highest_NQR_line_MHz": 3.24}}}, "structure": {"cell": {"a": 5.44, "b": 3.797, "c": 7.906, "beta": 107.73}, "sites": [["Sc", "2e", 0.2021, 0.25, 0.4285], ["Sc", "2e", 0.7091, 0.25, 0.9333], ["Ga", "2e", 0.6215, 0.25, 0.2929], ["Ge", "2e", 0.1267, 0.25, 0.7927]], "relaxed_in": "r²SCAN", "starting_structure": "a calculated one from the Alexandria database"}, "ground_state": {"method": "r²SCAN", "program": "dft", "energy_above_hull_meV_per_atom": 3, "magnetic_order": "none"}, "notes_on_the_results": {"notes": ["By Löwdin's projections, Ga's p orbital along the axis of Vzz holds 1.03 electrons, and the two across it 0.81 each on average. These counts move charge from anions to cations, so they compare only between sites with like neighbours, and to about 0.03 electron. In our tests such counts followed large changes of a gradient, but not always those of about 10%.", "At Sc1, Sc2 and Ge, a coarser mesh of k-points may change the gradient by up to a quarter, or by 0.04 × 10²¹ V/m² where it is small."]}, "run_times": {"this_property": ["r²SCAN single point with electric field gradients, 2 runs (8 atoms): 18 s (1,188 k-points) and 38 s (2,464 k-points) on 16 vCPUs (AMD EPYC).", "r²SCAN single point (8 atoms, 560 k-points): 14 s on 16 vCPUs (AMD EPYC).", "Together these used 19 vCPU-minutes."]}}